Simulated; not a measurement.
{"formula": "CsTi2Cl7", "space_group": "P2/c", "property": "Bader charges", "method": {"name": "r²SCAN+U+rVV10 (U = 1.4 eV on Ti), with Bader's analysis of the density", "program": "our DFT code", "known_error": "In our tests on over 100 crystals, our DFT code's and VASP's mean charges of an element differed by 0.01 e in the median, and by about 0.3 e at most, in perchlorates, where our DFT code's match a calculation with all the electrons."}, "notes": ["Sites are numbered by element in the order of the structure's list, and are given only where an element's atoms differ by 0.05 e or more.", "A Bader charge is not an oxidation state: in a salt it's usually smaller, and in an alloy it also counts how the atoms share the space.", "Our own script averages the atoms' charges, and gives any maximum of the density on a bond between two like atoms of a non-metal or metalloid to those atoms.", "The remaining notes are on the crystal's structure and ground state.", "In our tests on five chlorides and bromides, the gap in r²SCAN with a U was up to 1.5 eV too narrow.", "r²SCAN+U+rVV10 can choose the wrong magnetic order, or give one to a crystal that really has none.", "A U can give moments to a compound with one d electron that really has none, as it does the metal SrVO₃, and VO₂, whose ions really pair."], "structure": {"cell": {"a": 6.916, "b": 6.232, "c": 12.014, "beta": 92.28}, "sites": [["Cs", "2e", 0, 0.1239, 0.25], ["Ti", "4g", 0.4281, 0.2593, 0.5683], ["Cl", "2f", 0.5, 0.9217, 0.25], ["Cl", "4g", 0.1356, 0.377, 0.6237], ["Cl", "4g", 0.2746, 0.0821, 0.9972], ["Cl", "4g", 0.383, 0.4245, 0.3822]], "relaxed_in": "r²SCAN+U+rVV10 (U = 1.4 eV on Ti)", "starting_structure": "a measured one from the Crystallography Open Database"}, "values": {"mean_charges_e": {"Cs": 0.89, "Ti": 1.91, "Cl": -0.67}, "charges_of_unlike_sites_e": {"Cl1": -0.71, "Cl2": -0.63, "Cl3": -0.7, "Cl4": -0.68}, "mean_basin_volumes_Å3": {"Cs": 36.3, "Ti": 9.6, "Cl": 29.0}}, "ground_state": {"method": "r²SCAN+U+rVV10", "program": "our DFT code", "energy_above_hull_meV_per_atom": 0, "magnetic_order": "antiferromagnetic", "kind_of_order_is_decided_in_this_method": false}, "run_times": {"this_property": ["Our DFT code, r²SCAN+U+rVV10 single point with Bader charges (40 atoms, 48 k-points, spin-polarised): 92 s on 16 vCPUs (AMD EPYC)."]}}